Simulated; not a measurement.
{"material": "amorphous Si₀.₇In₀.₃O₁.₈₅ on monolayer MoS₂", "family": "amorphous insulators on monolayer channels", "design": {"channel": "MoS2", "host": "Si", "guest": "In", "share": 0.3, "nitrogen": 0}, "what": "one cell of amorphous Si₀.₇In₀.₃O₁.₈₅", "formula": "In12O74Si28", "method": "Quenched from the melt with the learned potential PET-MAD, which also gave the vibrations, and relaxed with its cell in r²SCAN (our DFT code). The gap with vibrations is from one snapshot, so its difference from the gap at rest is noisy. A gap is at Γ. It passes over one filled level for every 20 anions, and up to as many empty ones that are spread over fewer than ten atoms. The optical permittivity is from r²SCAN in VASP.", "check_against_measurements": {"summary": "This method failed its check, against 20 barriers for holes by photoemission on MoS₂ and WS₂ of one or more layers. A change of insulator was 1.31 eV off (root mean square), where 0.5 was allowed and predicting no change gives 1.28. The values were 1.0 eV off, and the worst, one each of TiO₂ and ZnO, 2.5 eV. Three changes of channel on silica were 0.95 eV off, against 0.57. Six conduction edges by internal photoemission were from 0.4 eV too low to 1.4 eV too high. These figures are from before hydrogen was tethered to the anions in the melt. The channel's gap, which the barrier for electrons subtracts, is unchecked, as are the density, the permittivity and the bonds.", "properties": {}}, "caveats": ["By our own rule, a cell is partly crystallised if its cations' strongest Bragg peak is over half a perfect crystal's. Glassy ones have 0.15 to 0.4 of it, and some lie between.", "The hybrid's gaps of these glasses can miss those of real films by about 2 eV either way. Silica's is 9.9 eV against a measured 8.9 (Afanas'ev and Stesmans, 2000)."], "quench_ps": 13.8, "partly_crystallised": false, "density_g_cm3": 3.293, "optical_permittivity_zz": 2.536, "gap_ev": {"r2scan": 3.165, "hse06": 4.314, "dielectric_dependent_pbe0": 6.543, "dielectric_dependent_pbe0_with_vibrations": 6.164}, "cations": {"In": {"anions_around": 4.833, "median_bond_angstrom": 2.113}, "Si": {"anions_around": 4.0, "median_bond_angstrom": 1.623}}, "largest_force_left_ev_angstrom": 0.055, "structure_from_learned_potential": {"lattice_angstrom": [[11.913, 0.0, 0.0], [0.0, 11.913, 0.0], [0.0, 0.0, 11.913]], "sites_fractional": [["O", 0.8847, 0.4769, 0.1168], ["O", 0.6974, 0.8017, 0.7572], ["O", 0.3168, 0.2249, 0.9318], ["Si", 0.3667, 0.0453, 0.4987], ["In", 0.0755, 0.3084, 0.3273], ["O", 0.5085, 0.6939, 0.778], ["O", 0.677, 0.1677, 0.9451], ["Si", 0.9212, 0.9717, 0.3383], ["Si", 0.4381, 0.0519, 0.1032], ["O", 0.9766, 0.0547, 0.2418], ["In", 0.6213, 0.6202, 0.1613], ["O", 0.8515, 0.0478, 0.4216], ["O", 0.6292, 0.547, 0.9998], ["In", 0.7937, 0.3978, 0.249], ["Si", 0.5553, 0.3918, 0.334], ["In", 0.1904, 0.9432, 0.6913], ["Si", 0.139, 0.1689, 0.5854], ["O", 0.9917, 0.7002, 0.4187], ["Si", 0.2774, 0.5973, 0.6017], ["O", 0.4452, 0.4163, 0.9116], ["O", 0.6857, 0.4274, 0.5812], ["O", 0.8524, 0.411, 0.7276], ["Si", 0.7202, 0.4527, 0.7104], ["Si", 0.3258, 0.3578, 0.9392], ["O", 0.0797, 0.4751, 0.39], ["O", 0.8413, 0.9396, 0.66], ["O", 0.8369, 0.1862, 0.7887], ["In", 0.2942, 0.4566, 0.3877], ["O", 0.346, 0.9144, 0.4706], ["Si", 0.5279, 0.1392, 0.6701], ["O", 0.3537, 0.7139, 0.9197], ["O", 0.1786, 0.2549, 0.6851], ["O", 0.7881, 0.2295, 0.5587], ["O", 0.1039, 0.3874, 0.1617], ["O", 0.9018, 0.8185, 0.8403], ["Si", 0.9127, 0.1499, 0.1727], ["Si", 0.3659, 0.2114, 0.2877], ["O", 0.6336, 0.4632, 0.2475], ["O", 0.8943, 0.6191, 0.947], ["O", 0.4129, 0.0426, 0.969], ["O", 0.6495, 0.3711, 0.7913], ["O", 0.6816, 0.2991, 0.1134], ["O", 0.9453, 0.5437, 0.5575], ["Si", 0.8911, 0.61, 0.0826], ["O", 0.0022, 0.6711, 0.1333], ["O", 0.7879, 0.672, 0.1437], ["O", 0.2218, 0.3984, 0.8584], ["O", 0.1935, 0.7725, 0.3939], ["O", 0.1979, 0.7776, 0.1257], ["O", 0.2512, 0.0854, 0.564], ["Si", 0.9789, 0.5585, 0.4266], ["Si", 0.1192, 0.6931, 0.0612], ["O", 0.03, 0.9164, 0.3987], ["O", 0.3576, 0.1446, 0.1707], ["Si", 0.7297, 0.1091, 0.8328], ["O", 0.0199, 0.3101, 0.8424], ["O", 0.4788, 0.4856, 0.3981], ["O", 0.8668, 0.5399, 0.348], ["O", 0.7851, 0.111, 0.1446], ["In", 0.9859, 0.3518, 0.0359], ["Si", 0.0396, 0.5666, 0.6523], ["O", 0.5651, 0.1017, 0.1223], ["In", 0.3627, 0.7793, 0.1553], ["O", 0.301, 0.3947, 0.068], ["O", 0.081, 0.7348, 0.936], ["O", 0.1684, 0.5652, 0.0453], ["O", 0.6497, 0.6894, 0.3208], ["O", 0.7002, 0.5845, 0.7355], ["O", 0.6427, 0.0974, 0.7298], ["O", 0.5617, 0.2441, 0.5891], ["O", 0.6041, 0.7081, 0.5752], ["O", 0.3024, 0.4747, 0.5532], ["Si", 0.3699, 0.7287, 0.7858], ["Si", 0.1332, 0.3499, 0.7689], ["Si", 0.967, 0.7051, 0.8675], ["Si", 0.6277, 0.6977, 0.7063], ["O", 0.9808, 0.1858, 0.0637], ["O", 0.769, 0.9848, 0.8653], ["In", 0.8208, 0.7179, 0.3157], ["Si", 0.3214, 0.7881, 0.4299], ["O", 0.4387, 0.1553, 0.7702], ["In", 0.4663, 0.5867, 0.9484], ["O", 0.3849, 0.1226, 0.3896], ["In", 0.6554, 0.3831, 0.9594], ["O", 0.6541, 0.3219, 0.4002], ["O", 0.3507, 0.6896, 0.5247], ["O", 0.1016, 0.8382, 0.5889], ["In", 0.5288, 0.6543, 0.436], ["Si", 0.3506, 0.1101, 0.8664], ["O", 0.0507, 0.0802, 0.6383], ["Si", 0.881, 0.3131, 0.8169], ["O", 0.4282, 0.9332, 0.1619], ["O", 0.2649, 0.5314, 0.2414], ["O", 0.4077, 0.7489, 0.3334], ["O", 0.2447, 0.0466, 0.8152], ["O", 0.3152, 0.6138, 0.7294], ["O", 0.1448, 0.6249, 0.5864], ["O", 0.0888, 0.2274, 0.4765], ["Si", 0.0786, 0.8078, 0.4601], ["O", 0.4693, 0.3012, 0.2826], ["O", 0.3266, 0.838, 0.7248], ["O", 0.2585, 0.2926, 0.3204], ["Si", 0.2113, 0.4714, 0.1344], ["Si", 0.6766, 0.165, 0.0844], ["In", 0.8801, 0.0852, 0.5829], ["O", 0.4608, 0.6473, 0.1156], ["O", 0.8476, 0.8761, 0.279], ["O", 0.0887, 0.4504, 0.6946], ["Si", 0.6772, 0.2974, 0.5369], ["O", 0.8374, 0.3513, 0.9392], ["O", 0.9116, 0.2679, 0.257], ["O", 0.4721, 0.0494, 0.5828], ["O", 0.9932, 0.6414, 0.7522], ["Si", 0.8028, 0.886, 0.7749]]}, "structure_after_r2scan": {"lattice_angstrom": [[11.844, -0.14, -0.203], [-0.14, 11.776, -0.074], [-0.203, -0.074, 12.111]], "sites_fractional": [["O", 0.8877, 0.4844, 0.1115], ["O", 0.7014, 0.8035, 0.7645], ["O", 0.317, 0.2242, 0.9327], ["Si", 0.3622, 0.0452, 0.5009], ["In", 0.0729, 0.3015, 0.33], ["O", 0.5099, 0.6993, 0.7811], ["O", 0.6795, 0.1656, 0.9435], ["Si", 0.9323, 0.9787, 0.3346], ["Si", 0.4358, 0.0509, 0.1044], ["O", 0.9801, 0.0558, 0.2321], ["In", 0.6215, 0.6153, 0.1683], ["O", 0.8858, 0.0672, 0.4199], ["O", 0.6336, 0.5509, 0.0057], ["In", 0.7971, 0.4003, 0.2363], ["Si", 0.5524, 0.3877, 0.3371], ["In", 0.1857, 0.9405, 0.6891], ["Si", 0.1399, 0.1706, 0.5888], ["O", 0.9894, 0.698, 0.4133], ["Si", 0.2783, 0.5928, 0.5996], ["O", 0.452, 0.4151, 0.9208], ["O", 0.6796, 0.427, 0.5841], ["O", 0.8512, 0.4164, 0.7268], ["Si", 0.7171, 0.4537, 0.7115], ["Si", 0.3286, 0.3587, 0.9423], ["O", 0.0787, 0.4733, 0.3877], ["O", 0.8338, 0.9423, 0.656], ["O", 0.8361, 0.1911, 0.788], ["In", 0.2932, 0.4555, 0.3847], ["O", 0.3377, 0.9129, 0.4708], ["Si", 0.5227, 0.1355, 0.6782], ["O", 0.3523, 0.7092, 0.9151], ["O", 0.1815, 0.2537, 0.6924], ["O", 0.774, 0.2228, 0.5645], ["O", 0.1056, 0.3827, 0.1631], ["O", 0.916, 0.8237, 0.827], ["Si", 0.9105, 0.1492, 0.1657], ["Si", 0.3597, 0.2054, 0.2889], ["O", 0.6336, 0.4553, 0.2526], ["O", 0.8872, 0.6322, 0.9448], ["O", 0.4036, 0.0374, 0.9731], ["O", 0.6488, 0.3699, 0.7904], ["O", 0.6924, 0.3035, 0.106], ["O", 0.9463, 0.5421, 0.5528], ["Si", 0.889, 0.6192, 0.0786], ["O", 0.0029, 0.6837, 0.1277], ["O", 0.7885, 0.6753, 0.1461], ["O", 0.2284, 0.4035, 0.8584], ["O", 0.1945, 0.7586, 0.3931], ["O", 0.2058, 0.779, 0.1242], ["O", 0.25, 0.0866, 0.5656], ["Si", 0.9778, 0.5542, 0.424], ["Si", 0.121, 0.695, 0.0597], ["O", 0.0441, 0.9131, 0.3785], ["O", 0.3506, 0.1333, 0.1749], ["Si", 0.7328, 0.1096, 0.8335], ["O", 0.0218, 0.317, 0.8424], ["O", 0.4793, 0.4854, 0.3976], ["O", 0.8643, 0.5346, 0.3446], ["O", 0.7802, 0.1064, 0.1429], ["In", 0.9866, 0.356, 0.0347], ["Si", 0.0403, 0.5652, 0.6513], ["O", 0.5587, 0.117, 0.1163], ["In", 0.369, 0.7778, 0.1666], ["O", 0.3004, 0.3971, 0.0672], ["O", 0.0855, 0.7329, 0.9343], ["O", 0.1605, 0.5623, 0.0483], ["O", 0.6543, 0.6869, 0.3253], ["O", 0.697, 0.5855, 0.7395], ["O", 0.639, 0.0919, 0.7352], ["O", 0.5515, 0.2445, 0.6024], ["O", 0.6031, 0.7114, 0.5816], ["O", 0.2967, 0.4696, 0.5479], ["Si", 0.3692, 0.725, 0.7844], ["Si", 0.1358, 0.3523, 0.7704], ["Si", 0.969, 0.7063, 0.8639], ["Si", 0.6271, 0.7002, 0.7111], ["O", 0.9698, 0.1873, 0.0563], ["O", 0.7821, 0.9883, 0.8641], ["In", 0.8252, 0.7215, 0.315], ["Si", 0.3227, 0.7824, 0.4329], ["O", 0.4353, 0.1468, 0.7765], ["In", 0.4712, 0.592, 0.9502], ["O", 0.3815, 0.1214, 0.3933], ["In", 0.6544, 0.3872, 0.9553], ["O", 0.6377, 0.3117, 0.4103], ["O", 0.3532, 0.6858, 0.5261], ["O", 0.0961, 0.8416, 0.5767], ["In", 0.536, 0.6537, 0.4391], ["Si", 0.3457, 0.1062, 0.87], ["O", 0.0504, 0.0797, 0.6377], ["Si", 0.882, 0.3201, 0.8158], ["O", 0.4439, 0.9309, 0.1615], ["O", 0.2695, 0.5326, 0.2406], ["O", 0.412, 0.7489, 0.3407], ["O", 0.2369, 0.0421, 0.8171], ["O", 0.3221, 0.6049, 0.7252], ["O", 0.1461, 0.6271, 0.591], ["O", 0.0918, 0.235, 0.4836], ["Si", 0.0816, 0.8064, 0.4497], ["O", 0.4614, 0.3, 0.2796], ["O", 0.3194, 0.8318, 0.7235], ["O", 0.2528, 0.286, 0.3187], ["Si", 0.2114, 0.47, 0.1348], ["Si", 0.6769, 0.1672, 0.0796], ["In", 0.8781, 0.0881, 0.5833], ["O", 0.4627, 0.6476, 0.1163], ["O", 0.8394, 0.8862, 0.2911], ["O", 0.0902, 0.4478, 0.6909], ["Si", 0.6649, 0.2939, 0.5432], ["O", 0.8391, 0.3605, 0.9344], ["O", 0.9114, 0.2675, 0.2507], ["O", 0.468, 0.045, 0.5873], ["O", 0.993, 0.6345, 0.7533], ["Si", 0.8091, 0.8896, 0.7725]]}, "run_times": ["r²SCAN and HSE06 on the channel in our DFT code, 2 runs (3 to 12 atoms): 8 to 30 s each on 16 vCPUs (AMD EPYC, Intel Xeon).", "melt, quench and vibrations of the glass with PET-MAD, 6 runs (114 atoms): 982 to 2,433 s each on 4 vCPUs (AMD EPYC, Intel Xeon).", "r²SCAN relaxation of the glass in our DFT code, 6 runs (114 atoms): 169 to 871 s each on 16 vCPUs (AMD EPYC).", "levels of the glass in our DFT code, once with HSE06 and twice with dielectric-dependent PBE0, 6 runs (114 atoms): 224 to 429 s each on 16 vCPUs (AMD EPYC, Intel Xeon).", "melt and quench of the film with PET-MAD, 16 runs (143 atoms): 878 to 2,647 s each on 4 vCPUs (AMD EPYC, Intel Xeon).", "relaxation of the sheet on the film with PET-MAD and D3, 16 runs (179 atoms): 324 to 629 s each on 4 vCPUs (AMD EPYC).", "r²SCAN+rVV10 relaxation of the stack in our DFT code, 16 runs (179 atoms): 56 to 141 s each on 16 vCPUs (AMD EPYC, Intel Xeon)."]}